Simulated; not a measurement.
{"property": "hyperfine couplings of a paramagnetic defect, as ESR and ENDOR would see them", "host": "rutile TiO₂", "formula": "TiO2", "defect": "Zn on a site of Ti", "symbol": "Zn_Ti", "charge": -1, "spin_S": "1/2", "method": "Every coupling is calculated by DFT, and not measured, in the plane-wave PAW program VASP 6.6.1 (a patched build), with the tensors as in Szász, Hornos, Marsman and Gali (Phys. Rev. B 88, 075202). Each is under its method's name: the screened hybrid HSE06; DD-PBE0, an unscreened hybrid with a share of 1/ε∞ = 0.143 of exact exchange (with ε∞ from r²SCAN in our DFT code); the meta-GGA r²SCAN; or the GGA PBEsol. With less exact exchange a trapped carrier tends to spread further. The cell has 144 sites, on r²SCAN's lattice from our DFT code, with the Γ point alone, a cutoff of 400 eV and the PAW files O, Ti_sv and Zn_GW. The starting structure and the spin came from an earlier search over sites, shapes and spins, in r²SCAN and HSE06 in our DFT code. HSE06 relaxed it at that spin, aiming at forces under 0.05 eV/Å. Each method was then made self-consistent at that one structure and spin, from HSE06's orbitals. The contact term includes VASP's perturbative term for the core's polarisation at O and Ti, which VASP finds with a GGA's potential in every method. It leaves out the frozen core's polarisation at Zn. The calculation is scalar-relativistic, with no spin–orbit coupling, and so has no g shift and no orbital term. It has no vibrations either. Nuclear spins, moments and abundances are from EasySpin's table, after Stone (IAEA INDC(NDS)-0658 and 0650). For Zn the quadrupole moment is from Stone's later table (INDC(NDS)-0833).", "lab_check": "For nuclei other than transition-metal guests' own, the method passed its check against 73 measured couplings of 45 centres: HSE06's median error in a coupling's size was 7%, with 65 within 30%. DD-PBE0's was 7%, r²SCAN's 10% and PBEsol's 19%. HSE06's median error in 16 measured quadrupole couplings' sizes was 8%, and 58 of 71 centres had the point group of their source's model. Signs weren't checked, and many of the measured values were read from abstracts or from others' tables. Another 8 measured centres have no finished calculation.", "known_error": "In tests in HSE06 on a few centres, the largest coupling of the atom with the most spin changed by up to 7% in a cell twice as large (5 centres, in SiC, AlN, Si₃N₄ and HfO₂), by up to 3% with a higher cutoff and finer grids (9 centres), and by under 1% when relaxed further (10). In the first two of those tests, weaker couplings changed by up to 11% and 6%. All of those were at the Γ point. For five more centres in smaller cells of InGaZnO₄, In₂O₃ and ZnO, three of them at a mean-value point, the higher cutoff and finer grids changed none by over 4%. In narrower gaps the spin reaches further, and the errors are larger: for Se⁺ in Si, in PBEsol, 512 sites on a mesh changed the nearest Si's coupling by about 20%, and a weaker one by over a factor of two. Each PAW file was tested on a few small radicals or free ions, against all-electron X2C in PySCF in the same functional, with the coupling's operator by our own code. Each isotope below has VASP's error in a for the worst test with s-like spin, and for the worst with pure p or d spin, whose a comes from polarisation alone, where there was such a test. Those errors are percentages of the all-electron HSE06 value, and a positive one lies on the side away from zero. With p or d spin, much of r²SCAN's and PBEsol's difference from HSE06 in a is this error in the core's treatment, so b and the atoms' spins compare the functionals more fairly. The field gradients weren't tested in that way. Quadrupole couplings of B, Zn, Ga, Ge and In may be somewhat off. Searching 47 defects again, with three times the random moves, found a state that was over 0.1 eV lower at 5 of their 154 stable charges (3%), all in oxides.", "definitions": "Couplings are for H = S·A·I, with the state's whole spin S, and include the sign of the isotope's magnetic moment. The isotropic part a is the contact term. The axial part b is half of the dipolar principal value of largest size, so an axial tensor has a + 2b along its axis and a − b across it. At g = 2, 28.0 MHz splits a line by 1 mT. Vzz is the electric field gradient's principal value of largest size, and η is |Vxx − Vyy|/|Vzz|. In the methods other than HSE06, b and Vzz are from the principal values whose axes lie nearest to HSE06's. An atom's spin is the net spin, in electrons, of all the space that is nearer to it than to any other atom, so a vacancy's is shared among its neighbours. The parts by angular momentum are those within its PAW sphere, which misses much of a diffuse orbital and can take in some of a neighbour's. Places are in Å from the defect's middle. They and the axes are in the Cartesian frame of the primitive cell below. A small v is a vacancy.", "notes": ["In the search this charge was never the lowest, at any Fermi level in the gap, so it would be seen only out of equilibrium, as after light or irradiation."], "structure_in_HSE06": {"in_words": "One Zn lies on a 6-fold site of Ti, with 6 O at 2.05 to 2.11 Å.", "atoms_as_element_x_y_z_spin": ["Zn 0.00 0.00 0.00 0.00", "O 1.49 1.41 -0.01 0.01", "O -1.41 -1.49 -0.01 0.01", "O -0.91 0.91 1.59 0.00", "O -0.91 0.91 -1.61 0.00", "O 0.97 -0.97 1.59 0.00", "O 0.98 -0.98 -1.59 0.89"]}, "spin_on_all_atoms_by_element": {"HSE06": {"O": 1.05, "Ti": -0.06, "Zn": 0.0}, "DD-PBE0": {"O": 1.06, "Ti": -0.07, "Zn": 0.0}, "r²SCAN": {"O": 1.07, "Ti": -0.07, "Zn": 0.0}, "PBEsol": {"O": 1.1, "Ti": -0.1, "Zn": 0.0}}, "isotopes": {"⁶⁷Zn": {"I": "5/2", "γ/2π_MHz/T": 2.669, "Q_barn": 0.122, "natural_abundance_percent": 4.1, "tests_on_radicals": {"with s-like spin": {"all_electron_a_in_HSE06_MHz": 577, "VASP's_error_percent": {"HSE06": -2, "r²SCAN": -1, "PBEsol": 0}}, "VASP's_error_in_b_in_HSE06_percent": 3}}, "¹⁷O": {"I": "5/2", "γ/2π_MHz/T": -5.774, "Q_barn": -0.0256, "natural_abundance_percent": 0.038, "tests_on_radicals": {"with s-like spin": {"all_electron_a_in_HSE06_MHz": -275, "VASP's_error_percent": {"HSE06": 3, "r²SCAN": 15, "PBEsol": 6}}, "with pure p spin": {"all_electron_a_in_HSE06_MHz": -58.8, "VASP's_error_percent": {"HSE06": 5, "r²SCAN": 69, "PBEsol": 19}}, "VASP's_error_in_b_in_HSE06_percent": 2}}, "⁴⁷Ti": {"I": "5/2", "γ/2π_MHz/T": -2.404, "Q_barn": 0.302, "natural_abundance_percent": 7.44, "tests_on_radicals": {"with pure d spin": {"all_electron_a_in_HSE06_MHz": 54.8, "VASP's_error_percent": {"HSE06": 21, "r²SCAN": -7}}, "with s-like spin": {"all_electron_a_in_HSE06_MHz": -40.1, "VASP's_error_percent": {"HSE06": -18, "r²SCAN": 28, "PBEsol": -20}}, "VASP's_error_in_b_in_HSE06_percent": 6}}}, "about_the_shells": "No symmetry was imposed on the runs. The approximate point group has those of the crystal's operations that keep the nearby atoms within 0.07 Å (0.2 Å in a flexible network, if its bonds match), and the main spins and their couplings within 15%, in HSE06 or on a mesh if one was run. Spins and tensors are averaged over it, since the supercell and its k-point often have less symmetry than the defect. Where they split like nuclei by more than that, the group found is too low. A shell is the nuclei of one element that lie about as far from the defect's middle and whose principal values match within about 5% of the largest, by symmetry or by chance. Its values are their mean, and its place, neighbours and axis are those of one of them. Only the defect's own atoms, those with the most spin and the most strongly coupled are given, and none that lies nearly as close to the defect's image in the next cell. The values are for one frozen structure, whose spin can be gathered on fewer atoms than ESR finds. A real centre that hops or tunnels between like distortions shows their average, and one on another of the host's sites may differ.", "approximate_point_group": "Cs", "shells": [{"nucleus": "⁶⁷Zn", "count": 1, "role": "the defect's own", "place_Å": "0.00 0.00 0.00", "from_the_nearest_atom_with_the_most_spin_Å": 2.11, "neighbours": "6 O at 2.05 to 2.11 Å", "spin_on_each_atom": {"HSE06": -0.001, "DD-PBE0": 0.0, "r²SCAN": 0.001, "PBEsol": 0.001}, "spin_in_its_sphere_in_HSE06": {"s": -0.002, "p": -0.003, "d": 0.004}, "isotropic_a_MHz": {"HSE06": -9.97, "DD-PBE0": -10.1, "r²SCAN": -10.7, "PBEsol": -10.3}, "axial_b_MHz": {"HSE06": -0.54, "DD-PBE0": -0.63, "r²SCAN": -0.68, "PBEsol": -0.57}, "principal_values_in_HSE06_MHz": [-11.1, -9.48, -9.38], "axis_of_b_in_HSE06": "0.57 -0.57 0.59", "quadrupole_coupling_eQVzz/h_MHz": {"HSE06": 4.82, "DD-PBE0": 4.5, "r²SCAN": 4.26, "PBEsol": 3.88}, "η_in_HSE06": 0.63}, {"nucleus": "¹⁷O", "count": 1, "role": "the one with the most spin in HSE06", "place_Å": "0.98 -0.98 -1.59", "neighbours": "2 Ti at 2.09 Å and 1 Zn at 2.11 Å", "spin_on_each_atom": {"HSE06": 0.895, "DD-PBE0": 0.835, "r²SCAN": 0.814, "PBEsol": 0.569}, "spin_in_its_sphere_in_HSE06": {"s": 0.013, "p": 0.712}, "isotropic_a_MHz": {"HSE06": -50.7, "DD-PBE0": -40.4, "r²SCAN": -98.5, "PBEsol": -21.6}, "core's_part_of_a_in_HSE06_MHz": 113, "axial_b_MHz": {"HSE06": -131, "DD-PBE0": -123, "r²SCAN": -120, "PBEsol": -81.4}, "principal_values_in_HSE06_MHz": [-312, 80.2, 79.8], "axis_of_b_in_HSE06": "0.71 0.71 0.00", "quadrupole_coupling_eQVzz/h_MHz": {"HSE06": -14.5, "DD-PBE0": -13.3, "r²SCAN": -12.9, "PBEsol": -7.47}, "η_in_HSE06": 0.16}, {"nucleus": "¹⁷O", "count": 2, "place_Å": "-1.34 -1.44 -2.94", "from_the_nearest_atom_with_the_most_spin_Å": 2.72, "neighbours": "3 Ti at 1.93 to 2.00 Å", "spin_on_each_atom": {"HSE06": 0.03, "DD-PBE0": 0.038, "r²SCAN": 0.04, "PBEsol": 0.046}, "spin_in_its_sphere_in_HSE06": {"s": 0.001, "p": 0.027}, "isotropic_a_MHz": {"HSE06": -7.7, "DD-PBE0": -7.02, "r²SCAN": -9.39, "PBEsol": -5.04}, "core's_part_of_a_in_HSE06_MHz": 4.42, "axial_b_MHz": {"HSE06": -5.4, "DD-PBE0": -6.57, "r²SCAN": -6.89, "PBEsol": -7.33}, "principal_values_in_HSE06_MHz": [-18.5, -2.42, -2.17], "axis_of_b_in_HSE06": "0.88 -0.13 0.46", "quadrupole_coupling_eQVzz/h_MHz": {"HSE06": 1.88, "DD-PBE0": 1.62, "r²SCAN": 1.51, "PBEsol": 1.04}, "η_in_HSE06": 0.83}, {"nucleus": "¹⁷O", "count": 2, "place_Å": "1.44 -3.23 -2.96", "from_the_nearest_atom_with_the_most_spin_Å": 2.68, "neighbours": "3 Ti at 1.93 to 1.98 Å", "spin_on_each_atom": {"HSE06": 0.021, "DD-PBE0": 0.029, "r²SCAN": 0.031, "PBEsol": 0.041}, "spin_in_its_sphere_in_HSE06": {"s": 0.001, "p": 0.019}, "isotropic_a_MHz": {"HSE06": -3.98, "DD-PBE0": -3.72, "r²SCAN": -5.45, "PBEsol": -2.81}, "core's_part_of_a_in_HSE06_MHz": 3.26, "axial_b_MHz": {"HSE06": -4.07, "DD-PBE0": -5.26, "r²SCAN": -5.54, "PBEsol": -6.62}, "principal_values_in_HSE06_MHz": [-12.1, 0.16, 0.03], "axis_of_b_in_HSE06": "-0.42 0.79 0.45", "quadrupole_coupling_eQVzz/h_MHz": {"HSE06": 1.79, "DD-PBE0": 1.52, "r²SCAN": 1.4, "PBEsol": 1.04}, "η_in_HSE06": 0.66}, {"nucleus": "¹⁷O", "count": 2, "place_Å": "1.43 -3.21 -0.02", "from_the_nearest_atom_with_the_most_spin_Å": 2.77, "neighbours": "3 Ti at 1.91 to 2.04 Å", "spin_on_each_atom": {"HSE06": 0.017, "DD-PBE0": 0.022, "r²SCAN": 0.024, "PBEsol": 0.031}, "spin_in_its_sphere_in_HSE06": {"p": 0.015}, "isotropic_a_MHz": {"HSE06": -3.08, "DD-PBE0": -2.89, "r²SCAN": -4.26, "PBEsol": -2.23}, "core's_part_of_a_in_HSE06_MHz": 2.59, "axial_b_MHz": {"HSE06": -3.25, "DD-PBE0": -4.08, "r²SCAN": -4.3, "PBEsol": -5.05}, "principal_values_in_HSE06_MHz": [-9.58, 0.21, 0.15], "axis_of_b_in_HSE06": "-0.44 0.78 -0.44", "quadrupole_coupling_eQVzz/h_MHz": {"HSE06": 1.74, "DD-PBE0": 1.52, "r²SCAN": 1.4, "PBEsol": 1.13}, "η_in_HSE06": 0.75}, {"nucleus": "⁴⁷Ti", "count": 1, "place_Å": "-0.06 0.10 -3.05", "from_the_nearest_atom_with_the_most_spin_Å": 2.09, "neighbours": "6 O at 1.83 to 2.09 Å", "spin_on_each_atom": {"HSE06": -0.018, "DD-PBE0": -0.019, "r²SCAN": -0.021, "PBEsol": -0.017}, "spin_in_its_sphere_in_HSE06": {"s": -0.001, "p": -0.003, "d": -0.017}, "isotropic_a_MHz": {"HSE06": 3.43, "DD-PBE0": 3.02, "r²SCAN": 4.63, "PBEsol": 2.18}, "core's_part_of_a_in_HSE06_MHz": -0.94, "axial_b_MHz": {"HSE06": -0.18, "DD-PBE0": -0.17, "r²SCAN": -0.23, "PBEsol": -0.12}, "principal_values_in_HSE06_MHz": [3.75, 3.48, 3.06], "axis_of_b_in_HSE06": "-0.45 0.45 0.77", "quadrupole_coupling_eQVzz/h_MHz": {"HSE06": -19.5, "DD-PBE0": -19.1, "r²SCAN": -18.9, "PBEsol": -19.1}, "η_in_HSE06": 0.03}, {"nucleus": "⁴⁷Ti", "count": 1, "place_Å": "2.44 -2.46 -1.46", "from_the_nearest_atom_with_the_most_spin_Å": 2.09, "neighbours": "6 O at 1.85 to 2.09 Å", "spin_on_each_atom": {"HSE06": -0.023, "DD-PBE0": -0.025, "r²SCAN": -0.027, "PBEsol": -0.023}, "spin_in_its_sphere_in_HSE06": {"s": -0.001, "p": -0.003, "d": -0.022}, "isotropic_a_MHz": {"HSE06": 3.2, "DD-PBE0": 2.78, "r²SCAN": 4.5, "PBEsol": 2.0}, "core's_part_of_a_in_HSE06_MHz": -1.2, "axial_b_MHz": {"HSE06": -0.19, "DD-PBE0": -0.21, "r²SCAN": -0.26, "PBEsol": -0.19}, "principal_values_in_HSE06_MHz": [3.55, 3.25, 2.82], "axis_of_b_in_HSE06": "0.02 -0.02 1.00", "quadrupole_coupling_eQVzz/h_MHz": {"HSE06": -12.6, "DD-PBE0": -10.9, "r²SCAN": -10.6, "PBEsol": -4.95}, "η_in_HSE06": 0.47}, {"nucleus": "⁴⁷Ti", "count": 2, "place_Å": "-2.22 -2.35 -4.46", "from_the_nearest_atom_with_the_most_spin_Å": 4.52, "neighbours": "6 O at 1.92 to 2.03 Å", "spin_on_each_atom": {"HSE06": 0.0, "DD-PBE0": 0.0, "r²SCAN": 0.0, "PBEsol": -0.001}, "isotropic_a_MHz": {"HSE06": -0.31, "DD-PBE0": -0.29, "r²SCAN": -0.28, "PBEsol": -0.02}, "core's_part_of_a_in_HSE06_MHz": 0.0, "axial_b_MHz": {"HSE06": -0.16, "DD-PBE0": -0.18, "r²SCAN": -0.18, "PBEsol": -0.15}, "principal_values_in_HSE06_MHz": [-0.64, -0.15, -0.15], "axis_of_b_in_HSE06": "0.49 0.55 0.68", "quadrupole_coupling_eQVzz/h_MHz": {"HSE06": -18.7, "DD-PBE0": -18.1, "r²SCAN": -18.0, "PBEsol": -16.5}, "η_in_HSE06": 0.31}], "agreement_between_methods": {"about": "Each is against HSE06. The overlap is 1 − Σ|s − s′|/Σ(|s| + |s′|) over all atoms, and is 1 where their spins are the same. The counts and the mean are over the shells above that have a principal value of 5 MHz or more in HSE06, and the mean is of the changes' sizes, in the principal value whose axis lies nearest to that of HSE06's largest.", "DD-PBE0": {"overlap_of_the_atoms'_spins": 0.94, "shells_with_the_same_sign_of_a": "5 of 5", "same_strongest_shell": true, "mean_change_in_the_largest_principal_value_percent": 11}, "r²SCAN": {"overlap_of_the_atoms'_spins": 0.91, "shells_with_the_same_sign_of_a": "5 of 5", "same_strongest_shell": true, "mean_change_in_the_largest_principal_value_percent": 23}, "PBEsol": {"overlap_of_the_atoms'_spins": 0.68, "shells_with_the_same_sign_of_a": "5 of 5", "same_strongest_shell": true, "mean_change_in_the_largest_principal_value_percent": 22}}, "host_crystal": {"space_group": "P4_2/mnm", "primitive_cell_Å": ["0.0000 0.0000 2.9532", "4.5962 0.0000 0.0000", "0.0000 4.5962 0.0000"], "supercell_matrix": [[3, 0, 2], [-3, 2, 0], [-3, 0, 2]], "nearest_image_Å": 12.8}, "run_times": ["a rough start in PBEsol or PBEsol+U, an HSE06 relaxation, and the couplings in HSE06 and then in the three other methods, in VASP (144 atoms): 11,571 s on 16 vCPUs (AMD EPYC)."]}